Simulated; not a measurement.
{"formula": "Ag2TeO3", "space_group": "C2/m", "property": "band gap", "method": {"name": "HSE06, without phonons or spin–orbit coupling, but for the values that name the coupling", "program": "dft", "known_error": "In our tests on 80 compounds of Cu or Ag, HSE06 missed the measured gap by 0.35 eV on average, and was usually too narrow."}, "notes": ["HSE06's band edges were sought on its k-mesh, at points where the ground state's bands lie at or near their edges, and where its own levels pointed to a narrower gap. So a place that symmetry doesn't fix is usually taken from those bands, and is only rough.", "The change that spin–orbit coupling makes to the gap is from HSE06 made self-consistent with it.", "Coordinates of k are in the reciprocal axes of the conventional cell."], "caution": "The crystal's structure or ground state is in some doubt; see the notes after the results.", "structure": {"cell": {"a": 5.361, "b": 10.263, "c": 8.049, "beta": 92.75}, "sites": [["Ag", "8j", 0.2204, 0.1352, 0.1027], ["Te", "4i", 0.2634, 0, 0.6803], ["O", "4i", 0.0842, 0, 0.312], ["O", "8j", 0.1666, 0.3613, 0.1726]], "relaxed_in": "r²SCAN+rVV10", "starting_structure": "a calculated one from the Open Quantum Materials Database"}, "values": {"band_gap_eV": 3.12, "gap_type": "indirect", "valence_top_at": "near k = (0.56, 0, −0.1)", "conduction_bottom_at": "near k = (0.15, 0, 0.36)", "least_direct_gap_eV": 3.28, "least_direct_gap_at": "near k = (0.15, 0, 0.36)", "band_gap_with_spin_orbit_eV": 3.09, "least_direct_gap_with_spin_orbit_eV": 3.19}, "ground_state": {"method": "r²SCAN+rVV10", "program": "dft", "energy_above_hull_meV_per_atom": 99, "band_gap_eV": 2.06, "band_gap_with_spin_orbit_eV": 2.04, "magnetic_order": "none"}, "notes_on_the_results": {"notes": ["The remaining notes are on the crystal's structure and ground state.", "Another structure of this formula, a measured one (COD 1509697) in space group P2_1/c, lies 57 meV per atom below the crystal."]}, "run_times": {"this_property": ["HSE06 single point with band energies, 2 runs (12 atoms): 12 s (18 k-points, bands at 2 k-points) and 25 s (45 k-points, bands at 8 k-points) on 16 vCPUs.", "HSE06+SOC single point with band energies (12 atoms, 18 k-points, bands at 2 k-points): 78 s on 16 vCPUs (AMD EPYC).", "Together these used 31 vCPU-minutes."]}}